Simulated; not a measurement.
{"formula": "Mg3TiNi2", "space_group": "Fd-3m", "property": "Bader charges", "method": {"name": "r²SCAN, with Bader's analysis of the density", "program": "our DFT code", "known_error": "In our tests on over 100 crystals, our DFT code's and VASP's mean charges of an element differed by 0.01 e in the median, and by about 0.3 e at most, in perchlorates, where our DFT code's match a calculation with all the electrons."}, "notes": ["A Bader charge is not an oxidation state: in a salt it's usually smaller, and in an alloy it also counts how the atoms share the space.", "Our own script averages the atoms' charges, and gives any maximum of the density on a bond between two like atoms of a non-metal or metalloid to those atoms.", "Electrons between the atoms, as in an electride, count as an atom's unless the density has a maximum there."], "values": {"mean_charges_e": {"Mg": 1.39, "Ti": 1.04, "Ni": -2.61}, "mean_basin_volumes_Å3": {"Mg": 7.8, "Ti": 12.0, "Ni": 30.6}}, "structure": {"origin_choice": 2, "cell": {"a": 11.562}, "sites": [["Mg", "48f", 0.4325, 0.125, 0.125], ["Ti", "16c", 0, 0, 0], ["Ni", "32e", 0.2043, 0.2043, 0.2043]], "relaxed_in": "r²SCAN", "starting_structure": "a calculated one from the Materials Project"}, "ground_state": {"method": "r²SCAN", "program": "our DFT code", "energy_above_hull_meV_per_atom": 0, "magnetic_order": "none"}, "run_times": {"this_property": ["Our DFT code, r²SCAN single point with Bader charges (24 atoms, 6×6×6 k-mesh): 57 s on 4 vCPUs (AMD EPYC)."]}}